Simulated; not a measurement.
{"formula": "Li2Sr2UTe5", "space_group": "C2/m", "property": "magnetic ground state among collinear orders", "method": {"name": "r²SCAN+rVV10", "program": "dft", "known_error": "On compounds of Ce, Yb and the actinides in our tests, it told rightly whether a magnet has a net moment or is an antiferromagnet in 29 of 41, and gave moments to 30 of 43 that have no magnetic order. Its competing phases and elements may have used any of our builds. Put on one zero, their energies agreed within 0.13 meV per atom in nine of ten, but about one magnetic run in fifty ended in another state."}, "notes": ["The moments are spins alone, and a site's is that within a sphere whose radius is about 0.4 of its atom's shortest bond.", "A label such as Te2 counts that element's sites, in the structure's order.", "The values with spin–orbit coupling rest on a further run, with no atom moved and the spins started along c. All the others leave it out. A small change in an actinide's spin doesn't show that the coupling matters little.", "A partly filled 5f shell has several states in r²SCAN, and a calculation can end in one that is up to 0.1 eV per atom above the lowest, with another gap and another ranking of the magnetic orders.", "The moments on uranium are the spins alone, without the orbital moment, which opposes the spin and is usually as large or larger. The real moments on uranium, and their order, may be quite different, or they may vanish.", "The ground state's two gaps alone don't show whether spin–orbit coupling has inverted the bands.", "With spin–orbit coupling a gap in r²SCAN+rVV10 is usually too narrow, unless the bands are inverted, so it needn't be nearer the real one than the gap without."], "caution": "Some of these results are doubtful; see the notes after them.", "structure": {"cell": {"a": 14.839, "b": 4.48, "c": 10.984, "beta": 120.46}, "sites": [["Li", "4i", 0.4129, 0, 0.6633], ["Sr", "4i", 0.1648, 0, 0.7296], ["U", "2a", 0, 0, 0], ["Te", "2d", 0, 0.5, 0.5], ["Te", "4i", 0.1775, 0, 0.3008], ["Te", "4i", 0.3876, 0, 0.0696]], "relaxed_in": "r²SCAN+rVV10", "starting_structure": "a calculated one, made by putting other elements into a structure from the Materials Project or the Crystallography Open Database and relaxing it with the learned potential PET-OMat"}, "values": {"magnetic_order": "antiferromagnetic", "kind_of_order_is_decided_in_this_method": true, "net_moment_μB_per_formula_unit": 0.0, "site_moments_μB": {"U": [2.21, -2.21], "Te2": [0.06, -0.06], "Te3": [0.04, -0.04]}, "with_spin_orbit": {"sizes_of_spin_moments_μB": {"U": 2.06}}, "without_it_on_the_same_k_points": {"sizes_of_spin_moments_μB": {"U": 2.21}}, "list_of_orders": [{"order": "the ground state's order (spins opposed in none of the U–U pairs at 4.48 Å, none at 7.75 Å and all at 9.90 Å)", "energy_meV_per_magnetic_atom": -4.8}, {"order": "spins opposed in none of the U–U pairs at 4.48 Å, all at 7.75 Å and all at 9.90 Å", "energy_meV_per_magnetic_atom": -3.6}, {"order": "spins opposed in none of the U–U pairs at 4.48 Å, all at 7.75 Å and none at 9.90 Å", "energy_meV_per_magnetic_atom": -2.0}, {"order": "parallel spins", "energy_meV_per_magnetic_atom": 0}, {"order": "spins opposed in all of the U–U pairs at 4.48 Å, half at 7.75 Å and half at 9.90 Å", "energy_meV_per_magnetic_atom": 7.8}]}, "ground_state": {"method": "r²SCAN+rVV10", "program": "dft", "energy_above_hull_meV_per_atom": 39}, "notes_on_the_results": {"notes": ["By their coarse meshes of k-points, the list's energies can be several meV off.", "Spins are parallel out to 8.96 Å, and opposed in all of the U–U pairs at 9.90 Å and in none at 10.01 Å. The spins form alternating (001) layers, 9.5 Å apart.", "This is the lowest state found from six collinear starts. The list's distances and energies, per U, are from rougher runs with fewer k-points, on the structure relaxed from parallel spins. With the full k-points, and relaxed only where that promised a gain, this state lies 4.8 meV per U below parallel spins. Relaxing this order promised next to no gain, so its structure is the one to which the parallel start relaxed. The list leaves out the state without moments, which lies at +1350.", "In r²SCAN+rVV10, a gap as narrow as this crystal's is often half the real one, or less."]}}